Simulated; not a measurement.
{"formula": "K3Y2ScO6", "space_group": "C2/m", "property": "spin–orbit splittings at the band edges", "method": {"name": "r²SCAN with spin–orbit coupling", "program": "dft", "known_error": "In our tests on 11 semiconductors with no atom heavier than tellurium, r²SCAN's split-off energies were typically 5% under the measured ones (in Carrier and Wei, arXiv:cond-mat/0403409), while its gaps are usually too narrow, and its spin splittings have had only one test against measurement (Sakano et al., arXiv:1205.3005)."}, "notes": ["The bands, and so the gap, were made self-consistent with spin–orbit coupling, with no atom moved.", "The crystal has an inversion, which with time reversal keeps every level twofold, so no band's spins are split.", "Coordinates of k are in the reciprocal axes of the conventional cell.", "The remaining notes are on the crystal's structure and ground state.", "The gap in r²SCAN is typically 20 to 30% too narrow, by our tests."], "structure": {"cell": {"a": 5.848, "b": 10.13, "c": 6.467, "beta": 107.52}, "sites": [["K", "2a", 0, 0, 0], ["K", "4g", 0, 0.3357, 0], ["Y", "4h", 0, 0.1668, 0.5], ["Sc", "2d", 0, 0.5, 0.5], ["O", "4i", 0.2421, 0, 0.6829], ["O", "8j", 0.2204, 0.3406, 0.6834]], "relaxed_in": "r²SCAN", "starting_structure": "a calculated one from the Alexandria database"}, "values": {"r²SCAN_gap_without_the_coupling_eV": 4.4, "r²SCAN_gap_with_the_coupling_eV": 4.38, "valence_top_at": "Γ", "conduction_bottom_at": "zone-boundary point k = (0, 1, 0)", "valence_spin_splitting_meV": 0, "valence_spin_splitting_coefficient_α_eV_Å": 0, "conduction_spin_splitting_meV": 0, "conduction_spin_splitting_coefficient_α_eV_Å": 0}, "ground_state": {"method": "r²SCAN", "program": "dft", "energy_above_hull_meV_per_atom": 13, "magnetic_order": "none"}, "notes_on_the_results": {"notes": ["Without the coupling, neither edge is a threefold level that lies clear of the other bands, so no split-off energy is given."]}, "run_times": {"this_property": ["r²SCAN+SOC single point with band energies (12 atoms, 60 k-points, with a search for the band edges over many further k-points): 12 s on 16 vCPUs (AMD EPYC)."]}}